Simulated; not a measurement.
{"material": "amorphous SiO₂/largely crystalline HfO₂ with an oxide layer of 50% Mg and 50% Nb", "family": "dipole layers between amorphous silica and largely crystalline hafnia", "design": {"dopant": "Nb", "codopant": "Mg", "share": 50}, "added_cations_1e14_per_cm2": {"Mg": 3.63, "Nb": 3.63}, "method": "Learned potentials made this structure. NEP89 quenched the two films, and PET-MAD relaxed them, and then, with every mass set to 25 u, melted the middle of the stack at 5000 K, held it at 3200 K for 4.5 ps, cooled it to 1400 K in 9 ps and then to 100 K, and relaxed it. r²SCAN at 500 eV (PAW, Γ point, dipole correction) then relaxed it for up to 12 steps, towards 0.12 eV/Å. Atoms tagged 0 stayed where the potentials put them, and those tagged 2 moved as one body. The undoped stacks' and crystalline oxides' values were calculated beforehand in the DFT code, with the same PAW files. A threshold shift is the vacuum step of a blank, which is the same stack with a layer of HfO₂, less this stack's.", "check_against_measurements": "This method missed its check: for six elements, differences between mean shifts were 0.32 V off, where 0.25 was allowed and predicting no change gives 0.44. That supports a large change's direction, and not its size. The other quantities are unchecked. No measured shift was compared for Nb.", "limits": "There is no silicon channel, gate metal or fixed charge, and the layer was put at the interface by hand. The potentials have no explicit long-range electrostatics. PET-MAD's energies favour large dipoles more than r²SCAN's do, so it probably exaggerates differences between layers. The slab's free faces can set its gap. The melt's height is fixed by an assumed volume for each oxide, which the added thickness mostly repeats.", "note": "This is one small glass. Its step scatters from glass to glass by 0.6 to 1.2 V, depending on the layer, so only the mean of many is a prediction. A state's shares are as the DFT code divides it among the atoms, and another division would give other shares.", "zero_of_the_shifts": "The blank only adds HfO₂ to HfO₂, which should shift nothing, yet its vacuum step lies 0.26 ± 0.05 V from that of the stack with no layer, for an unknown cause. So the zero of these shifts is unsure by about that much, and those from the blank were mostly more negative than the measured ones. This layer's mean shift is negative from the blank and positive from the stack with no layer, so the calculation doesn't show which way it moves a threshold.", "threshold_shift_of_all_cells_V": {"mean": -0.062, "standard_error": 0.082, "cells": 128, "mean_from_the_stack_with_no_layer": 0.203}, "r2SCAN": {"vacuum_step_hafnia_less_silica_eV": -0.186, "slab_gap_eV": 3.494, "highest_filled_state_shares": {"O": 0.95, "Si": 0.0, "Hf": 0.03, "Mg": 0.01, "Nb": 0.01}, "lowest_empty_state_shares": {"O": 0.31, "Si": 0.0, "Hf": 0.03, "Mg": 0.0, "Nb": 0.65}, "threshold_shift_V": -1.458, "largest_force_left_eV_per_angstrom": 0.08, "dopants": {"Mg": {"effective_coordination_number": 3.62, "oxygen_bond_angstrom": 2.006, "share_of_its_oxygens_on_Si": 0.69, "share_of_its_oxygens_on_Hf": 0.15}, "Nb": {"effective_coordination_number": 4.53, "oxygen_bond_angstrom": 1.912, "share_of_its_oxygens_on_Si": 0.24, "share_of_its_oxygens_on_Hf": 0.47}}, "Si_O_Si_bridges": 43, "oxygens_on_one_Si": 10, "O_O_bonds": 0}, "structure_from_the_learned_potentials": {"cell_angstrom": [10.5, 10.5, 29.0], "elements": "O O O O O O Si Si Si O O O Si O Si Si Si Si O O O O O Si O O O Si O O Si O O O Si O O O Si O O Si O O O O O Si Si O Si O O O O O Si O O Si O Si O Si Si Si O O Si O O O O Hf Hf O Hf Hf O O Hf O O O Hf O O O O O O O Hf O Hf O O O O O Hf Hf O O O Hf Hf Hf O Hf O Hf O O O Hf O Hf O O O O O Hf O O O O O Hf O O Hf O Hf O O O Hf O O Hf Hf O O O O O Mg O Nb O O O Nb Mg O Mg O O Nb O O Mg O Nb", "tags": "1100110000001101000110000111010110110110110000010000101110000101010101111222211212222121212221212122212221121111211212122121111222121111111122121111111111111111111111", "positions_angstrom": [[0.681, 5.234, 11.839], [1.72, 7.552, 14.406], [2.245, 6.961, 6.098], [9.739, 0.756, 5.311], [0.965, 1.094, 11.271], [6.078, 9.836, 10.696], [4.377, 3.445, 6.879], [8.325, 4.834, 6.66], [2.793, 5.748, 7.026], [3.972, 4.904, 6.247], [1.731, 2.239, 8.95], [9.006, 8.667, 5.639], [5.251, 8.82, 11.693], [4.682, 9.752, 12.939], [6.05, 4.673, 8.888], [8.362, 0.905, 12.693], [5.438, 9.182, 6.716], [8.047, 7.608, 6.436], [8.058, 1.578, 7.082], [2.408, 3.314, 11.249], [4.166, 8.04, 10.666], [2.16, 9.079, 7.849], [0.265, 2.458, 6.888], [9.608, 6.411, 8.671], [4.755, 3.789, 8.44], [6.71, 3.749, 10.051], [0.234, 5.431, 14.614], [0.197, 10.148, 11.403], [3.973, 8.956, 6.04], [7.356, 1.989, 11.932], [6.451, 1.424, 6.96], [5.92, 4.287, 12.491], [2.662, 5.206, 13.429], [10.213, 9.863, 7.519], [9.838, 4.708, 11.104], [10.36, 3.376, 10.314], [1.187, 9.284, 5.441], [5.53, 6.048, 9.538], [2.261, 4.895, 11.895], [9.506, 5.06, 7.772], [9.382, 5.964, 10.182], [1.789, 5.948, 14.685], [5.422, 9.258, 8.359], [1.712, 4.614, 7.498], [3.032, 2.526, 6.766], [6.487, 8.022, 6.309], [5.645, 2.652, 6.248], [4.037, 6.655, 9.833], [9.346, 2.083, 6.222], [3.34, 6.514, 8.339], [2.411, 8.58, 6.313], [6.914, 4.845, 7.507], [6.155, 7.71, 12.419], [8.411, 7.38, 8.045], [0.503, 9.419, 9.986], [9.093, 10.394, 11.566], [1.17, 2.448, 10.478], [0.404, 7.352, 8.442], [8.251, 6.157, 5.723], [1.647, 2.975, 7.52], [6.047, 0.08, 6.156], [0.598, 8.76, 14.21], [5.942, 1.275, 8.493], [7.101, 3.593, 11.7], [10.173, 9.781, 5.898], [5.314, 0.022, 9.416], [8.738, 3.546, 5.738], [4.017, 0.745, 9.987], [0.667, 8.96, 8.462], [3.193, 5.66, 10.821], [0.727, 9.236, 12.611], [1.839, 2.466, 15.609], [6.763, 1.848, 14.723], [2.082, 4.383, 22.156], [9.079, 4.376, 22.162], [0.33, 0.241, 21.864], [0.335, 6.966, 23.258], [7.47, 8.229, 19.58], [5.648, 9.267, 19.976], [7.333, 5.492, 21.877], [9.224, 0.278, 18.12], [7.333, 0.243, 21.871], [5.584, 5.822, 23.689], [0.314, 2.963, 21.673], [3.831, 1.713, 23.257], [9.176, 9.448, 20.006], [2.08, 0.573, 23.674], [0.538, 1.325, 18.027], [5.579, 3.011, 23.642], [1.925, 9.43, 20.061], [2.09, 8.266, 23.62], [3.849, 8.215, 21.669], [0.326, 1.714, 23.256], [0.284, 4.08, 18.071], [3.84, 6.968, 23.257], [5.392, 1.466, 19.613], [9.086, 8.263, 23.634], [9.026, 6.897, 19.676], [2.086, 5.826, 23.68], [2.074, 3.013, 23.623], [5.585, 9.628, 22.153], [0.387, 7.998, 19.52], [9.082, 0.568, 23.682], [3.834, 0.243, 21.863], [5.59, 8.264, 23.632], [7.189, 2.844, 19.514], [5.562, 10.494, 18.156], [5.585, 4.377, 22.165], [4.233, 1.595, 14.625], [3.836, 2.799, 19.609], [2.071, 4.153, 20.023], [5.721, 5.474, 17.191], [5.576, 0.568, 23.68], [7.478, 4.179, 17.912], [2.221, 6.935, 19.614], [7.329, 1.714, 23.264], [3.716, 1.113, 17.443], [9.081, 9.627, 22.155], [9.006, 1.494, 16.407], [9.088, 5.821, 23.686], [3.839, 2.964, 21.676], [0.376, 6.574, 17.994], [3.837, 5.49, 21.872], [2.061, 0.012, 18.412], [8.999, 1.67, 19.532], [5.546, 4.042, 19.995], [2.378, 5.483, 16.087], [9.072, 3.011, 23.64], [7.327, 2.961, 21.679], [2.083, 9.632, 22.149], [7.445, 9.578, 18.049], [0.331, 5.489, 21.871], [4.125, 7.692, 19.428], [2.232, 1.552, 19.772], [0.396, 2.721, 19.535], [9.018, 4.127, 20.04], [0.779, 10.017, 15.155], [5.65, 6.195, 15.482], [2.063, 5.392, 18.138], [3.998, 6.132, 18.086], [0.329, 8.214, 21.672], [7.337, 6.968, 23.264], [9.228, 5.372, 18.376], [7.339, 8.212, 21.674], [3.252, 3.628, 17.847], [7.366, 10.268, 13.437], [7.842, 6.355, 13.701], [0.329, 9.373, 18.025], [7.927, 8.318, 13.211], [9.502, 1.554, 13.56], [7.483, 2.693, 16.154], [8.391, 4.15, 15.362], [5.434, 3.532, 16.388], [9.618, 8.004, 14.346], [5.562, 0.291, 14.34], [4.095, 2.604, 10.107], [6.935, 1.627, 17.783], [5.909, 5.962, 13.538], [3.827, 9.216, 18.185], [5.574, 10.07, 15.99], [3.527, 2.551, 16.181], [8.558, 4.31, 11.954], [8.376, 6.412, 16.774], [0.136, 1.353, 15.112], [6.145, 6.927, 18.836], [8.99, 6.012, 15.043]]}, "structure_after_r2SCAN": {"cell_angstrom": [10.5, 10.5, 29.0], "elements": "O O O O O O Si Si Si O O O Si O Si Si Si Si O O O O O Si O O O Si O O Si O O O Si O O O Si O O Si O O O O O Si Si O Si O O O O O Si O O Si O Si O Si Si Si O O Si O O O O Hf Hf O Hf Hf O O Hf O O O Hf O O O O O O O Hf O Hf O O O O O Hf Hf O O O Hf Hf Hf O Hf O Hf O O O Hf O Hf O O O O O Hf O O O O O Hf O O Hf O Hf O O O Hf O O Hf Hf O O O O O Mg O Nb O O O Nb Mg O Mg O O Nb O O Mg O Nb", "tags": "1100110000001101000110000111010110110110110000010000101110000101010101111222211212222121212221212122212221121111211212122121111222121111111122121111111111111111111111", "positions_angstrom": [[0.663, 5.264, 11.69], [1.666, 7.555, 14.363], [2.245, 6.961, 6.098], [9.739, 0.756, 5.311], [0.882, 1.094, 11.235], [6.049, 9.836, 10.658], [4.377, 3.445, 6.879], [8.325, 4.834, 6.66], [2.793, 5.748, 7.026], [3.972, 4.904, 6.247], [1.731, 2.239, 8.95], [9.006, 8.667, 5.639], [5.203, 8.774, 11.58], [4.539, 9.645, 12.788], [6.05, 4.673, 8.888], [8.293, 0.826, 12.56], [5.438, 9.182, 6.716], [8.047, 7.608, 6.436], [8.058, 1.578, 7.082], [2.33, 3.287, 11.231], [4.092, 8.024, 10.583], [2.16, 9.079, 7.849], [0.265, 2.458, 6.888], [9.608, 6.411, 8.671], [4.755, 3.789, 8.44], [6.84, 3.765, 9.952], [0.173, 5.433, 14.4], [0.158, 10.131, 11.373], [3.973, 8.956, 6.04], [7.351, 1.914, 11.735], [6.451, 1.424, 6.96], [5.888, 4.2, 12.329], [2.637, 5.252, 13.295], [10.213, 9.863, 7.519], [9.792, 4.696, 11.047], [10.313, 3.383, 10.22], [1.187, 9.284, 5.441], [5.54, 6.044, 9.534], [2.224, 4.886, 11.797], [9.506, 5.06, 7.772], [9.298, 5.966, 10.167], [1.722, 5.939, 14.534], [5.422, 9.258, 8.359], [1.712, 4.614, 7.498], [3.032, 2.526, 6.766], [6.487, 8.022, 6.309], [5.645, 2.652, 6.248], [4.039, 6.623, 9.802], [9.346, 2.083, 6.222], [3.34, 6.514, 8.339], [2.411, 8.58, 6.313], [6.914, 4.845, 7.507], [6.134, 7.659, 12.239], [8.411, 7.38, 8.045], [0.527, 9.409, 9.975], [9.042, 10.296, 11.457], [1.095, 2.44, 10.45], [0.404, 7.352, 8.442], [8.251, 6.157, 5.723], [1.647, 2.975, 7.52], [6.047, 0.08, 6.156], [0.541, 8.754, 14.165], [5.942, 1.275, 8.493], [7.117, 3.524, 11.591], [10.173, 9.781, 5.898], [5.295, 0.034, 9.394], [8.738, 3.546, 5.738], [3.984, 0.747, 9.945], [0.667, 8.96, 8.462], [3.224, 5.559, 10.729], [0.699, 9.232, 12.575], [1.754, 2.508, 15.263], [6.629, 1.835, 14.364], [1.945, 4.206, 21.777], [8.942, 4.2, 21.783], [0.194, 0.064, 21.485], [0.199, 6.789, 22.878], [7.338, 8.094, 19.211], [5.506, 9.107, 19.61], [7.197, 5.315, 21.498], [9.125, 0.07, 17.767], [7.197, 0.066, 21.492], [5.448, 5.645, 23.309], [0.178, 2.786, 21.294], [3.695, 1.536, 22.878], [9.057, 9.292, 19.619], [1.944, 0.396, 23.295], [0.403, 1.176, 17.582], [5.442, 2.834, 23.262], [1.82, 9.265, 19.655], [1.954, 8.089, 23.241], [3.713, 8.038, 21.29], [0.19, 1.537, 22.877], [0.148, 3.918, 17.717], [3.704, 6.791, 22.878], [5.285, 1.276, 19.353], [8.949, 8.086, 23.255], [8.89, 6.745, 19.336], [1.95, 5.649, 23.301], [1.937, 2.836, 23.244], [5.449, 9.451, 21.774], [0.262, 7.832, 19.168], [8.945, 0.391, 23.303], [3.698, 0.066, 21.483], [5.454, 8.087, 23.253], [7.033, 2.702, 19.152], [5.414, 10.385, 17.828], [5.448, 4.2, 21.786], [4.097, 1.509, 14.337], [3.706, 2.568, 19.26], [1.923, 3.962, 19.667], [5.609, 5.432, 16.866], [5.44, 0.391, 23.301], [7.329, 4.075, 17.559], [2.08, 6.771, 19.316], [7.193, 1.537, 22.885], [3.609, 1.057, 17.127], [8.944, 9.45, 21.776], [8.78, 1.399, 16.138], [8.952, 5.644, 23.307], [3.703, 2.787, 21.297], [0.255, 6.406, 17.654], [3.701, 5.313, 21.493], [1.931, -0.153, 17.983], [8.848, 1.498, 19.119], [5.398, 3.871, 19.612], [2.323, 5.35, 15.865], [8.936, 2.834, 23.261], [7.191, 2.784, 21.3], [1.947, 9.455, 21.77], [7.301, 9.504, 17.704], [0.195, 5.312, 21.492], [3.966, 7.59, 19.081], [2.06, 1.369, 19.373], [0.251, 2.54, 19.149], [8.876, 3.949, 19.666], [0.753, 10.021, 15.103], [5.584, 6.241, 15.199], [1.952, 5.238, 17.886], [3.872, 6.033, 17.782], [0.193, 8.037, 21.292], [7.201, 6.791, 22.884], [9.096, 5.221, 18.051], [7.203, 8.035, 21.295], [3.172, 3.515, 17.558], [7.281, 10.194, 13.262], [7.843, 6.328, 13.425], [0.201, 9.186, 17.666], [7.893, 8.295, 13.045], [9.447, 1.457, 13.422], [7.332, 2.646, 15.834], [8.313, 4.12, 15.093], [5.273, 3.541, 15.963], [9.553, 8.015, 14.261], [5.446, 0.238, 14.096], [3.968, 2.602, 10.101], [6.611, 1.618, 17.393], [5.898, 5.924, 13.311], [3.692, 9.094, 17.793], [5.464, 9.982, 15.708], [3.432, 2.537, 15.864], [8.57, 4.221, 11.937], [8.22, 6.364, 16.524], [0.058, 1.358, 15.026], [6.023, 6.8, 18.496], [8.913, 5.973, 14.824]]}, "run_times": ["melt and quench of 2 cells with the learned potential PET-MAD, 64 runs (166 atoms): 3,460 to 5,289 s each on 4 vCPUs (AMD EPYC).", "r²SCAN relaxation, 128 runs (166 atoms): 103 to 1,461 s each on 16 vCPUs (AMD EPYC, Intel Xeon).", "HSE06 single point, 4 runs (166 atoms): 423 to 511 s each on 16 vCPUs (AMD EPYC)."]}